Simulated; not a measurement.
{"formula": "CsCeP2S6", "space_group": "P2_1/c", "property": "band gap and magnetic moments under pressure", "method": {"name": "r²SCAN+rVV10, from cells of slightly less and more volume with the shape and atoms relaxed, at 0 K", "program": "dft", "known_error": "In our tests of r²SCAN on nine mostly stiff crystals without moments, the gap's dE/d ln V was on average 1.0 eV from the measured one and its dE/dP 7 meV per GPa, though a soft crystal's error per GPa can be many times that, and those tests say nothing of a magnet's slopes."}, "notes": ["The remaining notes are on the crystal's structure and ground state.", "r²SCAN leaves the 4f electron of trivalent Ce at the Fermi level, which can make an insulator a metal. A partly filled 4f shell has several states in r²SCAN, and a calculation can end in one that is up to 0.1 eV per atom above the lowest.", "r²SCAN+rVV10 can choose the wrong magnetic order, or give one to a crystal that really has none."], "caution": "Some of these results are doubtful; see the notes after them.", "values": {"gap_slope_with_pressure_meV_per_GPa": null, "gap_slope_with_log_volume_eV": null, "least_direct_gap_slope_with_log_volume_eV": null, "log_moment_slope_with_log_volume": null, "hydrostatic_bulk_modulus_GPa": null}, "structure": {"cell": {"a": 12.64, "b": 7.486, "c": 11.47, "beta": 107.29}, "sites": [["Cs", "4e", 0.1097, 0.065, 0.363], ["Ce", "4e", 0.362, 0.602, 0.6037], ["P", "4e", 0.2307, 0.6268, 0.2863], ["P", "4e", 0.3382, 0.0966, 0.7618], ["S", "4e", 0.1402, 0.5318, 0.389], ["S", "4e", 0.1534, 0.7231, 0.1182], ["S", "4e", 0.2414, 0.2212, 0.1505], ["S", "4e", 0.3416, 0.6891, 0.8773], ["S", "4e", 0.414, 0.1858, 0.9335], ["S", "4e", 0.4495, 0.5253, 0.1899]], "relaxed_in": "r²SCAN+rVV10", "starting_structure": "a measured one from the Crystallography Open Database"}, "ground_state": {"method": "r²SCAN+rVV10", "program": "dft", "energy_above_hull_meV_per_atom": 0, "band_gap_eV": 0.99, "magnetic_order": "ferrimagnetic", "kind_of_order_is_decided_in_this_method": false}, "notes_on_the_results": {"notes": ["Those differ slightly, which adds to the error of any difference between the runs, and can by itself fail a check.", "The moments end in another state, even with no strain, so the numbers that follow may be far off, and don't count as results. With 2% less and more volume (steps of 0.02 in ln V), and the shape and atoms relaxed, in the same magnetic order, the pressure changes by +0.54 and −0.48 GPa, which is a bulk modulus of 25.5 GPa. Each 1% of volume changes a by 0.50%, b by 0.31% and c by 0.20%, and the angles too. The r²SCAN+rVV10 gap changes by −9 meV when squeezed and by +2 meV when stretched, so dE/d ln V is 0.29 eV and dE/dP is −11.5 meV per GPa. The gap stays direct, so the least direct gap has nearly the same slope. The integral of the spin density's size, which is 0.11 μB per atom, changes by −0.12% when squeezed and by −0.31% when stretched, but some spins turn over, so no slope is given.", "The remaining notes are on the crystal's structure and ground state.", "The magnetic order is undecided, since the lowest states are too close to rank with confidence.", "Beside the open 4f shell of trivalent Ce, the gap in r²SCAN+rVV10 usually opens at the 4f levels, and one of this size was typically a third of HSE06's in our tests."]}, "run_times": {"this_property": ["r²SCAN+rVV10 relaxation in a fixed cell, with its SCF unconverged, 11 runs (40 atoms, 36 k-points, spin-polarised): 9.5 to 26 min each on 16 vCPUs, summing to 2.4 h.", "r²SCAN+rVV10 relaxation in a fixed cell, 11 runs (40 atoms, 36 k-points, spin-polarised): from 44 min (7 steps) to 2.3 h (8 steps) on 32 vCPUs, summing to 14 h.", "r²SCAN+rVV10 single point with band energies, 2 runs (40 atoms, 36 k-points, bands at 53 k-points, spin-polarised): 2.6 to 5.1 min each on 16 vCPUs.", "r²SCAN+rVV10 single point with band energies (40 atoms, 36 k-points, bands at 41 k-points, spin-polarised): 21 min on 16 vCPUs (AMD EPYC).", "Together these used 508 vCPU-hours."]}}